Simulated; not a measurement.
{"formula": "Rb2LaDyS4", "space_group": "P2/m", "property": "band gap", "method": {"name": "HSE06, without phonons or spin–orbit coupling", "program": "our DFT code", "known_error": "In our tests on six semiconductors with 4f electrons in the core, HSE06's gap was narrower than the measured one, mostly an edge of absorption, by 0.35 eV on average and by up to 0.6."}, "notes": ["Real 4f levels can lie within the gap, and absorb light below it.", "Coordinates of k are in the reciprocal axes of the conventional cell.", "The remaining notes are on the crystal's structure and ground state.", "Dy is calculated as trivalent, with its 4f electrons held in the core, so their moment and levels are left out. Its PAW file is pslibrary's, regenerated with an added f projector that was set by agreement with VASP."], "structure": {"cell": {"a": 7.224, "b": 4.164, "c": 7.979, "beta": 107.49}, "sites": [["Rb", "1a", 0, 0, 0], ["Rb", "1e", 0.5, 0.5, 0], ["La", "1f", 0, 0.5, 0.5], ["Dy", "1g", 0.5, 0, 0.5], ["S", "2m", 0.2454, 0, 0.6991], ["S", "2n", 0.2794, 0.5, 0.305]], "relaxed_in": "r²SCAN+rVV10", "starting_structure": "a calculated one from the Alexandria database"}, "values": {"band_gap_eV": 3.28, "gap_type": "indirect, but nearly direct", "valence_top_at": "Γ", "conduction_bottom_at": "zone-boundary point k = (0.5, 0.5, −0.5)", "least_direct_gap_eV": 3.29, "least_direct_gap_at": "Γ"}, "ground_state": {"method": "r²SCAN+rVV10", "program": "our DFT code", "energy_above_hull_meV_per_atom": 12, "band_gap_eV": 2.71, "magnetic_order_without_4f_moments": "none"}, "run_times": {"this_property": ["Our DFT code, HSE06 single point with band energies (8 atoms, 48 k-points, bands at 5 k-points): 94 s on 16 vCPUs (Intel Xeon)."]}}